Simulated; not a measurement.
{"formula": "CsRb2CuO2", "space_group": "I4/mmm", "property": "Bader charges", "method": {"name": "r²SCAN+rVV10, with Bader's analysis of the density", "program": "our DFT code", "known_error": "In our tests on over 100 crystals, our DFT code's and VASP's mean charges of an element differed by 0.01 e in the median, and by about 0.3 e at most, in perchlorates, where our DFT code's match a calculation with all the electrons."}, "notes": ["A Bader charge is not an oxidation state: in a salt it's usually smaller, and in an alloy it also counts how the atoms share the space.", "Our own script averages the atoms' charges, and gives any maximum of the density on a bond between two like atoms of a non-metal or metalloid to those atoms.", "The remaining notes are on the crystal's structure and ground state.", "r²SCAN binds monovalent Cu in oxides too weakly against divalent Cu and the metal, by about 0.1 eV for each Cu atom in our test against measurement. So it makes Cu₂O unstable against CuO and Cu, though the real one is stable.", "r²SCAN+rVV10 puts Cu's and Ag's filled d levels too high, so such a compound's gap is typically 0.8 to 1.5 eV too narrow, and can close."], "values": {"mean_charges_e": {"Cs": 0.76, "Rb": 0.79, "Cu": 0.34, "O": -1.33}, "mean_basin_volumes_Å3": {"Cs": 38.7, "Rb": 25.1, "Cu": 22.2, "O": 18.6}}, "structure": {"cell": {"a": 5.003, "c": 11.862}, "sites": [["Cs", "2a", 0, 0, 0], ["Rb", "4d", 0, 0.5, 0.25], ["Cu", "2b", 0, 0, 0.5], ["O", "4e", 0, 0, 0.3501]], "relaxed_in": "r²SCAN+rVV10", "starting_structure": "a calculated one, made by putting other elements into a structure from the Materials Project or the Crystallography Open Database and relaxing it with the learned potential PET-OMat"}, "ground_state": {"method": "r²SCAN+rVV10", "program": "our DFT code", "energy_above_hull_meV_per_atom": 35, "magnetic_order": "none"}, "notes_on_the_results": {"notes": ["The remaining notes are on the crystal's structure and ground state.", "The crystal's relaxation began in space group I4mm with 6 atoms in the primitive cell, and ended within 0.03 Å of the higher symmetry of space group I4/mmm."]}, "run_times": {"this_property": ["Our DFT code, r²SCAN+rVV10 single point with Bader charges (6 atoms, 256 k-points): 26 s on 4 vCPUs (Intel Xeon)."]}}